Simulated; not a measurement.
{"property": "capture of carriers at a defect's level", "host": "β-Ga₂O₃", "formula": "Ga2O3", "space_group": "C2/m", "defect": "Be on a site of Ga next to S on a site of O", "symbol": "Be_Ga–S_O", "level": "(0/-1)", "lies_on": "site 1 of Ga's 2 kinds (4 O at a mean 1.84 Å in the crystal) and site 1 of O's 3 kinds (3 Ga at a mean 1.91 Å in the crystal)", "series": ["Capture at the levels of Be_Ga–S_O in β-Ga₂O₃", "Capture at the (0/-1) level of Be_Ga in β-Ga₂O₃, alone and with a neighbouring defect", "Capture at the (0/-1) level of S_O in β-Ga₂O₃, alone and with a neighbouring defect"], "method": "Every value is calculated by DFT, and not measured, in our plane-wave PAW DFT code. Each is under its method's name: the screened hybrid HSE06; DD-r²SCAN, which is r²SCAN with a share of 1/ε∞ = 0.265 of unscreened exact exchange; the middle-range hybrid HISS; or plain r²SCAN, whose gap is too narrow. The cell has 170 sites, on r²SCAN's lattice, with one mean-value k-point and smooth cutoffs centred on 510 eV (HSE06 and HISS) and 540 eV (DD-r²SCAN and r²SCAN). Each charge's start came from a search of many sites, shapes and spins in r²SCAN and HSE06, on an earlier build. HSE06 relaxed those starts. To find two states that a downhill path joins, one charge's structure is then given the other charge and relaxed. Each method relaxed both states at those spins, and followed each along the line through the minima, with closed shells kept unpolarised. Lower electronic states were searched for at both minima's structures, and not at the other points. The points take a looser SCF tolerance than the default, which moved a test's energy by under 0.2 meV. Where the carrier leaves its orbital on the defect, the difference of the two curves is extended as a straight line. Levels have Kumagai and Oba's correction (Phys. Rev. B 89, 195205), and count from that method's own band edges. The ions beyond the cell are added, as a second vibration that a point charge displaces, to the relaxation energies, Huang–Rhys factors, light, barriers and cross-sections. Cross-sections follow Alkauskas, Yan and Van de Walle (Phys. Rev. B 90, 075202), on each method's anharmonic curves. All take HSE06's electron–phonon coupling with the bands within 26 meV of the edge, uncorrected for the cell's charge, and a point charge's Sommerfeld factor at HSE06's harmonic mean mass. That analysis is by our own code. There is no spin–orbit coupling, dispersion term, vibrational entropy or narrowing of the gap by vibrations.", "lab_check": {"result": "This kind missed most of the marks that were set before it was compared with measurements. Only its levels passed. The figures are HSE06's, mostly for Si, Ge and GaN, and no gate oxide or silicon nitride was checked.", "levels": "Passed in HSE06 and DD-r²SCAN, and missed in the other two. 55 of 57 were found, and missed by 0.13 eV on average (10% of the gap), and by up to 0.67. DD-r²SCAN's missed by 0.13, HISS's by 0.18 and r²SCAN's by 0.28. Differences within a host missed by 0.14 eV, which is 90% of their mean size, though those over 0.2 eV had the right sign in 93% of pairs. The only three in oxides (Ga₂O₃ and ZnO) were all about 0.4 eV too shallow (34 to 71% of their depth). HSE06's gaps of GaN and AlN are 8% too narrow, and the other hybrids' 5 to 16% too wide. Oxides' gaps may be further off.", "relaxation_energies": "Missed. 20 were too large by 0.17 eV on average (53% of the measured mean), as an offset and not a factor, and the other hybrids' were larger still. In GaN about 0.07 eV of that comes from how the measured ones are defined. Changes within a host were good to 28%, and those over 0.1 eV had the right sign in 96% of pairs. Ten phonon energies were 37% too low, largely as they leave out the ions beyond the cell.", "light": "Missed. All 16 energies were too low, by 0.45 eV on average (17%; DD-r²SCAN's missed by 12% and HISS's by 11%) and by up to 1.3 in ZnO, though changes over 0.2 eV within a host all had the right sign. Ten widths in GaN were within 11% on average, but their order was unreliable.", "cross_sections": "Missed badly. 30 of 44 got a value. The 16 that release under three times their relaxation energy were off by a median factor of 10, and by up to 10⁵. The other 14 were off by a median factor of about 6,000, and by up to 10¹⁰ or more, nearly all too low, as were all 7 at attractive centres.", "barriers": "Missed. The cross-sections' own had a value for only 11, which missed by 0.02 eV on average, or as much as their size. Of the 16 classical barriers on the curves, 8 were under 0.1 eV, and the rest were 0.12 to 2.3 eV. So a high barrier or a small cross-section here doesn't show that the real capture is slow."}, "known_error": "A random sample, of 69 levels of 25 defects, was repeated in HSE06 in a cell about twice as large, at one k-point. In gaps over 2 eV the levels moved by 0.3% of the gap on average, the relaxation energies by 1.5% of their mean and the barriers by 5% of theirs. In narrower gaps those were 1.3%, 7% and 27%, the last mostly in a few cases. Cross-sections typically moved under twofold, but at worst by over 10⁵ (in Ge). By the later, fuller set of those repeats, about one in nine distances between the minima, and one in seven Huang–Rhys factors, moved by 10% or more. Searching 26 crossings in all coordinates changed their barriers by about 20% of their mean, and lowered 5 by over 0.1 eV. In a small cell, VASP's HSE06 repeated 172 sums of the two relaxation energies to 0.3% of their mean in the wider gaps, and to 0.5% in the narrower. In one more it ended in another electronic state, and was 55% higher. A barrier that rests on an extended curve is rough. Searching 61 defects again, with three times the random moves, found a lower state at 7 of their 183 stable charges (4%).", "definitions": "Q is the mass-weighted distance along the straight line from the higher charge's minimum (x = 0) to the lower's (x = 1). A charge's relaxation energy is its energy at the other's structure above its own minimum. Its phonon energy is from the cell's curvature along Q about that minimum, and its Huang–Rhys factor counts the phonons in its relaxation. A barrier on the curves is the least classical energy at which the two states meet, with the carrier at its band's edge. Tunnelling or a crossing off the line can make a real activation energy far lower, and a repulsive centre's field adds to it. Marcus's is (released − λ)²/4λ, for the mean relaxation energy λ, where the two are within twofold. A capture is inverted if it releases more than the final charge's relaxation energy. Light's energies are vertical ones, between the level and that band's edge. They're given where they lie in the gap and both charges keep the carrier on the defect, and don't show that it glows. A width is at half height, for a Gaussian. It takes one vibration along the line for all those in the cell, and so is narrower than they would give wherever soft and stiff ones both take part. A cross-section is for direct capture by many phonons alone, into one final structure, and is the coefficient over √(3kT/m), with the density-of-states mass. It leaves out capture through excited or hydrogen-like states, other vibrations, Auger capture and light, so a real one can be far larger. The carrier is taken to be in its band, though many oxides trap holes by themselves. A host's atom between the sites, with an empty site beside it, has sometimes just swung aside by about 1 Å, with its bonds whole. A small v is a vacancy.", "notes_with_values_in_HSE06_unless_they_name_another_method": ["In this host HSE06 traps a hole with no defect, about 0.24 eV from its band's edge. So a defect binds one only by as much as its level is deeper than that.", "Some of these results are doubtful; see the notes after them."], "band_gap_eV": {"HSE06": 4.21, "DD-r²SCAN": 5.54, "HISS": 5.39, "r²SCAN": 3.02}, "level_above_valence_band_eV": {"HSE06": 1.95, "DD-r²SCAN": 2.68, "HISS": 2.6, "r²SCAN": 1.21}, "distance_between_the_minima_u½Å": {"HSE06": 2.27, "DD-r²SCAN": 2.27, "HISS": 2.26, "r²SCAN": 2.14}, "longest_move_of_an_atom_Å": {"HSE06": 0.21, "DD-r²SCAN": 0.21, "HISS": 0.2, "r²SCAN": 0.19}, "part_of_each_relaxation_energy_from_ions_beyond_the_cell_eV": 0.3, "states": [{"charge": 0, "net_spin_μB": 1, "structure_in_HSE06": "One Be lies 0.56 Å from a 4-fold site of Ga, with 3 O at 1.61 Å and 1 S at 2.17 Å. One S lies 0.32 Å from a 3-fold site of O, with 1 Be at 2.17 Å, 2 Ga at 2.32 Å and 7 O at 2.80 to 2.99 Å. Those two atoms are 2.17 Å apart.", "relaxation_energy_eV": {"HSE06": 1.0, "DD-r²SCAN": 1.09, "HISS": 1.13, "r²SCAN": 0.83}, "phonon_energy_meV": {"HSE06": 35, "DD-r²SCAN": 36, "HISS": 37, "r²SCAN": 33}, "Huang_Rhys_factor": {"HSE06": 24.0, "DD-r²SCAN": 26.0, "HISS": 26.0, "r²SCAN": 20.0}}, {"charge": -1, "net_spin_μB": 0, "structure_in_HSE06": "One Be lies 0.37 Å from a 4-fold site of Ga, with 3 O at 1.62 to 1.68 Å and 1 S at 2.13 Å. One S lies 0.40 Å from a 3-fold site of O, with 1 Be at 2.13 Å, 2 Ga at 2.25 to 2.26 Å and 2 O at 2.87 Å. Those two atoms are 2.13 Å apart.", "relaxation_energy_eV": {"HSE06": 1.05, "DD-r²SCAN": 1.11, "HISS": 1.15, "r²SCAN": 0.94}, "phonon_energy_meV": {"HSE06": 36, "DD-r²SCAN": 37, "HISS": 38, "r²SCAN": 35}, "Huang_Rhys_factor": {"HSE06": 25.0, "DD-r²SCAN": 26.0, "HISS": 26.0, "r²SCAN": 22.0}}], "electron_capture": {"reaction": "Be_Ga–S_O(0) + e⁻ → Be_Ga–S_O(-1)", "centre": "neutral", "energy_released_eV": {"HSE06": 2.26, "DD-r²SCAN": 2.86, "HISS": 2.8, "r²SCAN": 1.81}, "Marcus's_barrier_eV": {"HSE06": 0.37, "DD-r²SCAN": 0.7, "HISS": 0.6, "r²SCAN": 0.24}, "emitted_light_eV": {"HSE06": 1.2, "DD-r²SCAN": 1.75, "HISS": 1.65, "r²SCAN": 0.87}, "its_width_at_0_K_eV": {"HSE06": 0.53, "DD-r²SCAN": 0.54, "HISS": 0.55, "r²SCAN": 0.51}, "absorbed_light_that_frees_the_carrier_eV": {"HSE06": 3.26, "DD-r²SCAN": 3.95, "HISS": 3.93, "r²SCAN": 2.64}, "doubts_on_the_cross_section": "With the coupling at Be_Ga–S_O(0) instead, HSE06 gives 3.3e-21 cm².", "direct_multiphonon_cross_section_at_300_K_cm²": {"HSE06": 7.8e-19, "DD-r²SCAN": 4.1e-22, "HISS": 2.6e-21, "r²SCAN": 2.4e-17}, "its_range_among_the_hybrids_in_decades": 3.3, "in_HSE06": {"coupling_eV_per_u½Å": 0.02, "coupling_taken_at": "Be_Ga–S_O(-1)", "Sommerfeld_factor_at_300_K": 1.0, "coefficient_at_300_K_cm³_per_s": 1.7e-11, "cross_section_cm²": {"150 K": 2.2e-19, "450 K": 2.9e-18}, "its_activation_energy_near_300_K_eV": 0.07}}, "hole_capture": {"reaction": "Be_Ga–S_O(-1) + h⁺ → Be_Ga–S_O(0)", "centre": "attractive", "energy_released_eV": {"HSE06": 1.95, "DD-r²SCAN": 2.68, "HISS": 2.6, "r²SCAN": 1.21}, "barrier_rests_on_an_extended_curve_in": "HSE06, DD-r²SCAN and r²SCAN", "barrier_on_the_curves_eV": {"r²SCAN": 0.06}, "Marcus's_barrier_eV": {"HSE06": 0.21, "DD-r²SCAN": 0.57, "HISS": 0.46, "r²SCAN": 0.03}, "emitted_light_eV": {"HSE06": 0.95, "DD-r²SCAN": 1.59, "HISS": 1.46, "r²SCAN": 0.38}, "its_width_at_0_K_eV": {"HSE06": 0.5, "DD-r²SCAN": 0.53, "HISS": 0.54}, "absorbed_light_that_frees_the_carrier_eV": {"HSE06": 3.01, "DD-r²SCAN": 3.8, "HISS": 3.74, "r²SCAN": 2.16}, "doubts_on_the_cross_section": "An attractive centre often captures much faster through its hydrogen-like states. A value over 1.1e-14 cm² passes what s-wave scattering allows at 300 K, so it only shows that the capture is very fast.", "direct_multiphonon_cross_section_at_300_K_cm²": {"HSE06": 1.6e-15, "DD-r²SCAN": 4.1e-19, "HISS": 6.2e-18, "r²SCAN": 1.9e-13}, "its_range_among_the_hybrids_in_decades": 3.6, "in_HSE06": {"coupling_eV_per_u½Å": 0.031, "coupling_taken_at": "Be_Ga–S_O(0)", "Sommerfeld_factor_at_300_K": 28.0, "coefficient_at_300_K_cm³_per_s": 9.4e-09, "cross_section_cm²": {"150 K": 1.1e-15, "450 K": 2.9e-15}, "its_activation_energy_near_300_K_eV": 0.03}}, "agreement_between_methods": {"the_level_lies": {"in the gap's lower half": "HSE06, DD-r²SCAN, HISS and r²SCAN"}, "the_lower_barrier_on_the_curves_is": {"the hole's": "HSE06, HISS and r²SCAN", "neither, within 0.05 eV or both too high": "DD-r²SCAN"}, "the_electron's_capture_is": {"inverted": "HSE06, DD-r²SCAN, HISS and r²SCAN"}, "the_hole's_capture_is": {"inverted": "HSE06, DD-r²SCAN, HISS and r²SCAN"}, "range_of_λ_among_the_hybrids_as_percent_of_its_mean": 10}, "atoms_in_HSE06": {"orbital_that_takes_the_carrier": "By Löwdin's projections at x = 0.5 and one k-point, which can make like atoms differ, it has 66% on S1 (mostly p), and 2% on the half of the atoms that is furthest from the defect.", "bonds_and_near_distances_that_change_most_Å_from_0_to_-1": ["O7–Ga4 2.073 → 1.992", "O6–Ga3 2.068 → 1.994", "O3–Be1 1.615 → 1.680", "Ga1–S1 2.318 → 2.255", "Ga2–S1 2.322 → 2.259", "Ga2–O8 1.958 → 2.009"], "columns": "atom | place at x = 0, in Å from the defect's middle | move to x = 1, in Å | moments at x = 0 and 1, in μB | Bader charges likewise", "nearest_atoms": ["Be1 | 0.37 0.00 1.02 | -0.03 0.00 -0.18 | 0.01 0.00 | 1.74 1.74", "S1 | -0.37 0.00 -1.02 | -0.19 0.00 -0.08 | 0.67 0.00 | -0.63 -1.14", "O1 | 1.19 -1.38 0.86 | 0.01 -0.01 -0.01 | 0.04 0.00 | -1.43 -1.45", "O2 | 1.19 1.37 0.86 | 0.01 0.01 -0.01 | 0.05 0.00 | -1.43 -1.45", "O3 | -1.01 0.00 1.86 | -0.01 0.00 -0.04 | 0.00 0.00 | -1.47 -1.45", "Ga1 | 0.16 -1.64 -2.56 | -0.01 0.04 0.05 | 0.01 0.00 | 1.96 1.92", "Ga2 | 0.16 1.64 -2.58 | -0.01 -0.04 0.05 | 0.01 0.00 | 1.96 1.93", "O4 | -2.65 1.51 -0.09 | -0.08 0.05 0.04 | 0.04 0.00 | -1.33 -1.34", "O5 | -2.65 -1.52 -0.08 | -0.08 -0.05 0.04 | 0.04 0.00 | -1.33 -1.34", "O6 | -1.77 -1.54 -3.17 | -0.02 -0.04 -0.06 | 0.02 0.00 | -1.35 -1.35", "O7 | -1.77 1.54 -3.18 | -0.02 0.04 -0.06 | 0.01 0.00 | -1.35 -1.35", "O8 | 0.30 3.06 -3.91 | 0.01 0.00 0.02 | 0.00 0.00 | -1.35 -1.35", "Ga3 | -1.61 -3.06 -4.56 | 0.00 0.01 -0.01 | 0.00 0.00 | 2.05 2.05", "Ga4 | -1.62 3.06 -4.58 | 0.00 -0.01 0.00 | 0.00 0.00 | 2.05 2.05"]}, "curves_in_HSE06": {"columns": "x | Q in u½Å | the cell's energy in eV above its own minimum, of Be_Ga–S_O(0) | of Be_Ga–S_O(-1). Brackets mark a point that the curve leaves out, as one charge's electrons are changing their state there or before it, and a dash one that wasn't obtained.", "points": ["-1.85 | -4.20 | 2.600 | 5.668", "-1.36 | -3.09 | 1.401 | 4.004", "-0.89 | -2.03 | 0.603 | 2.635", "-0.44 | -1.00 | 0.144 | 1.544", "0.00 | 0.00 | 0.000 | 0.757", "0.25 | 0.57 | 0.046 | 0.430", "0.50 | 1.14 | 0.181 | 0.193", "0.75 | 1.70 | 0.403 | 0.049", "1.00 | 2.27 | 0.706 | 0.000", "1.43 | 3.24 | 1.384 | 0.143", "1.87 | 4.25 | (2.219) | 0.605", "2.32 | 5.26 | – | 1.406", "2.78 | 6.31 | – | 2.608"]}, "host_crystal": {"primitive_cell_Å": ["0.0000 3.0398 0.0000", "-1.3888 0.0000 5.6410", "6.1283 -1.5199 0.0022"], "supercell_matrix": [[-2, -2, -1], [-4, 1, 0], [1, -1, -2]], "nearest_image_Å": 12.6, "means_over_directions_in_r²SCAN": {"optical_permittivity": 3.78, "static_permittivity": 11.0, "mean_longitudinal_optical_phonon_meV": 80}, "masses_of_one_band_and_valley_in_HSE06": {"electron": {"density_of_states": 0.27, "harmonic_mean": 0.27}, "hole": {"density_of_states": 3.7, "harmonic_mean": 3.6}}}, "notes_on_the_results": {"notes_with_values_in_HSE06_unless_they_name_another_method": ["Be_Ga–S_O(0) is never the lowest charge (a negative U), by at least 0.14 eV: +1 and -1 are equal at 2.10 eV from the valence band's edge."]}, "run_times": ["HSE06 relaxation and search for lower electronic states in our DFT code, 3 runs (170 atoms): 22 to 31 s each on one H100.", "HSE06 in our DFT code: both charges' relaxations, the points of both curves, and the searches for lower electronic states (170 atoms): 217 s on one H100.", "HSE06 relaxation of the perfect supercell, and band edges in the primitive cell, in our DFT code (170 atoms): 19 s on one H200.", "HSE06 electron–phonon couplings with the band edges in our DFT code (170 atoms): 172 s on one H100.", "DD-r²SCAN in our DFT code: both charges' relaxations, the points of both curves, and the searches for lower electronic states (170 atoms): 314 s on one H100.", "DD-r²SCAN relaxation of the perfect supercell, and band edges in the primitive cell, in our DFT code (170 atoms): 17 s on one H200.", "HISS in our DFT code: both charges' relaxations, the points of both curves, and the searches for lower electronic states (170 atoms): 290 s on one H100.", "HISS relaxation of the perfect supercell, and band edges in the primitive cell, in our DFT code (170 atoms): 51 s on one H200.", "r²SCAN in our DFT code: both charges' relaxations, the points of both curves, and the searches for lower electronic states (170 atoms): 1,233 s on 32 vCPUs (AMD EPYC 9755).", "r²SCAN relaxation of the perfect supercell, and band edges in the primitive cell, in our DFT code (170 atoms): 20 s on 32 vCPUs (AMD EPYC)."]}